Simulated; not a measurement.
{"formula": "Ga2Te3", "space_group": "Cc", "property": "piezoelectric response", "method": {"name": "r²SCAN+rVV10, from the Berry phases and stresses of strained cells, the Born charges and the vibrations at Γ, at 0 K, with the response to a field in r²SCAN", "program": "dft", "known_error": "In our tests of r²SCAN on three crystals like wurtzite, d₃₃ was 2 to 20% from the measured one, and a soft crystal's coefficients, or those whose electrons' and atoms' parts largely cancel, can be much further off."}, "notes": ["The coefficients are the independent ones of one domain, in Voigt's notation, with x along a and y in the plane of a and b. e is for a held strain, and d for a free crystal. Both change sign in the inverted crystal.", "The values leave out spin–orbit coupling.", "The remaining notes are on the crystal's structure and ground state.", "Without spin–orbit coupling, a narrow gap in r²SCAN+rVV10 of a compound of Sb, Te, Hg or Tl can be too wide as well as too narrow.", "With spin–orbit coupling a gap in r²SCAN+rVV10 is usually too narrow, so it needn't be nearer the real one than the gap without."], "caution": "Some of these results are doubtful; see the notes after them.", "values": {"largest_longitudinal_e_C_per_m2": 0.19, "largest_longitudinal_d_pC_per_N": 3.2, "largest_shear_d_pC_per_N": 5.8, "size_of_hydrostatic_d_pC_per_N": 2.5, "largest_longitudinal_g_mV_m_per_N": 30.3, "largest_thickness_coupling_k2_percent": 0.5, "largest_shear_thickness_coupling_k2_percent": 0.4, "largest_clamped_film_e31f_C_per_m2": 0.13, "largest_harvesting_figure_GPa": 0.15, "e_C_per_m2": {"e11": -0.16, "e12": 0.06, "e13": -0.01, "e15": -0.06, "e24": 0.07, "e26": 0.02, "e31": -0.07, "e32": -0.09, "e33": -0.05, "e35": 0.0}, "d_pC_per_N": {"d11": -3.1, "d12": 2.0, "d13": 0.1, "d15": -1.2, "d24": 5.2, "d26": 2.6, "d31": -0.6, "d32": -1.4, "d33": -0.3, "d35": -0.1}, "elastic_constants_GPa": {"C11": 62.5, "C12": 18.6, "C13": 13.6, "C22": 53.1, "C23": 12.1, "C33": 76.2, "C44": 17.0, "C55": 18.0, "C66": 22.4, "C15": 6.7, "C25": -6.8, "C35": -1.8, "C46": -6.7}}, "structure": {"cell": {"a": 7.231, "b": 12.634, "c": 7.21, "beta": 108.83}, "sites": [["Ga", "4a", 0, 0.0866, 0], ["Ga", "4a", 0.0283, 0.2497, 0.5032], ["Te", "4a", 0.1275, 0.4176, 0.3581], ["Te", "4a", 0.1384, 0.2637, 0.8915], ["Te", "4a", 0.1697, 0.0772, 0.3873]], "relaxed_in": "r²SCAN+rVV10", "starting_structure": "a calculated one from the Materials Project"}, "ground_state": {"method": "r²SCAN+rVV10", "program": "dft", "energy_above_hull_meV_per_atom": 0, "magnetic_order": "none"}, "notes_on_the_results": {"notes": ["The longitudinal e is largest in size along (x, y, z) = (0.95, 0.00, 0.31), at −0.19 C/m². Of that, +0.44 comes from the electrons with the atoms held, and −0.63 from the atoms' shifts.", "A plate's most nearly longitudinal thickness vibration has a coupling k² of up to 0.5%, with the plate's normal along (x, y, z) = (0.96, 0.00, 0.30). Along it, the static permittivity with the cell held is 12.0, and the stiffness against stretching is 67 GPa. A shear thickness vibration's k² is up to 0.4%, with the normal along b. Its motion is along (x, y, z) = (0.56, 0.00, 0.83), with an e of 0.07 C/m² in size and a stiffness at zero field of 12.5 GPa. The static permittivity along that normal is 12.3.", "In a film that its substrate holds in the plane, the transverse coefficient e₃₁,f, which is the charge on its faces for a stretch in the plane, is up to 0.13 C/m² in size, with the film's normal along (x, y, z) = (0.40, 0.89, 0.21). With that normal, e₃₁,f is −0.13 C/m² for a stretch along (x, y, z) = (0.78, −0.45, 0.44), against −0.04 for one across that. Of the −0.13, +0.26 comes from the electrons with the atoms held, and −0.39 from the atoms' shifts. The harvesting figure e₃₁,f²/ε is up to 0.15 GPa, with the normal along (x, y, z) = (0.40, 0.89, 0.20), where the film's relative permittivity is 12.3.", "In size, the largest longitudinal d is 3.2 pC/N, along (x, y, z) = (0.98, 0.00, 0.18). The largest voltage coefficient g of a plate with electrodes on its faces, which is d over the free crystal's permittivity, both along its normal, is 30.3 mV m/N, along (x, y, z) = (0.98, 0.00, 0.20). The largest shear coefficient of any cut is 5.8 pC/N in size, with the field along b, and the shear in a plane that contains the field. The hydrostatic coefficient, which is the polarisation that an equal pressure on all sides gives, is 2.5 pC/N in size.", "A run warned that its k-mesh is coarse for the Berry phase, since the states at two neighbouring points overlap by only 0.77. So e and the figures that follow from it may be off, by an amount that we haven't tested."]}, "run_times": {"this_property": ["r²SCAN+rVV10 finite-difference Γ-point phonons with their ground state (10 atoms, 80 k-points): 2.4 min on 16 vCPUs (AMD EPYC).", "r²SCAN DFPT permittivity and Born charges with their ground state (10 atoms, 80 k-points, 6×6×6 k-mesh for the density and further k-points of its own for the field's response): 3.3 min on 16 vCPUs (AMD EPYC).", "r²SCAN+rVV10 single point with Berry-phase polarisation, 9 runs (10 atoms, 5×5×5 k-mesh): 12 to 18 s each on 16 vCPUs (AMD EPYC), summing to 2.2 min.", "Together these used 2.1 vCPU-hours."]}}